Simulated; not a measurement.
{"formula": "Tl3OBr", "space_group": "P6_3/mmc", "property": "electric field gradients and quadrupole couplings", "method": {"name": "r²SCAN+rVV10", "program": "dft", "known_error": "In our tests on 74 crystals, 83 quadrupole couplings of various elements lay typically 10% from the measured ones, and within 25% four times in five, though small ones can be far off."}, "notes": ["The gradients are for atoms at rest. Vzz is the tensor's principal value of largest size. A coupling is the size of eQVzz/h, for the isotope's tabulated quadrupole moment Q (Stone, IAEA, INDC(NDS)-0833, 2021).", "Spin–orbit coupling is left out, which can move the gradients at and beside Tl. In our tests it moved some heavy elements' by next to nothing, and Bi's in Bi₂Se₃ by over half.", "We haven't compared a gradient at Tl with measurement, so the known error doesn't cover it.", "The remaining notes are on the crystal's structure and ground state.", "The gap in r²SCAN+rVV10 is typically 20 to 30% too narrow, by our tests.", "With spin–orbit coupling a gap in r²SCAN+rVV10 is usually too narrow, so it needn't be nearer the real one than the gap without."], "caution": "Some of these results are doubtful; see the notes after them.", "values": {"sites": {"Tl": {"Vzz_1e21_V_per_m2": -24.9, "asymmetry": 0.92}, "O": {"Vzz_1e21_V_per_m2": -1.3, "asymmetry": 0.0, "isotope": "17O", "quadrupole_coupling_size_MHz": 0.807, "highest_NQR_line_MHz": 0.242}, "Br": {"Vzz_1e21_V_per_m2": -6.64, "asymmetry": 0.0, "Vzz_axis": "along c", "isotope": "79Br", "quadrupole_coupling_size_MHz": 49.5, "highest_NQR_line_MHz": 24.8}}}, "structure": {"cell": {"a": 6.972, "c": 6.297}, "sites": [["Tl", "6h", 0.8357, 0.6714, 0.25], ["O", "2a", 0, 0, 0], ["Br", "2c", "1/3", "2/3", 0.25]], "relaxed_in": "r²SCAN+rVV10", "starting_structure": "a calculated one, made by putting other elements into a structure from the Materials Project or the Crystallography Open Database and relaxing it with the learned potential PET-OMat"}, "ground_state": {"method": "r²SCAN+rVV10", "program": "dft", "energy_above_hull_meV_per_atom": 10, "magnetic_order": "none"}, "notes_on_the_results": {"notes": ["By Löwdin's projections, Br's p orbital along the axis of Vzz holds 1.83 electrons, and the two across it 1.76 each on average. These counts move charge from anions to cations, so they compare only between sites with like neighbours, and to about 0.03 electron. In our tests an imbalance of under 0.2 electron followed the gradient poorly.", "Where the asymmetry is near 1, Vzz's sign and axis say little."]}, "run_times": {"this_property": ["r²SCAN+rVV10 single point with electric field gradients (10 atoms, 162 k-points): 22 s on 4 vCPUs (Intel Xeon).", "r²SCAN+rVV10 single point (10 atoms, 162 k-points): 23 s on 4 vCPUs (Intel Xeon).", "Together these used 3.0 vCPU-minutes."]}}